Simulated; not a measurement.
{"formula": "SnSiF6", "space_group": "Fm-3m", "property": "relaxed structure and formation energy", "method": {"name": "r²SCAN", "program": "dft", "known_error": "On oxides and halides in our tests, it missed measured formation enthalpies by 0.07 eV per atom and volumes by 1% on average. Its competing phases and elements may have used any of our builds. Put on one zero, their energies agreed within 0.13 meV per atom in nine of ten, but about one magnetic run in fifty ended in another state."}, "notes": ["A learned potential took the relaxation's first steps, and DFT finished it. No distortion of lower symmetry was looked for, except any that an order of spins or orbitals brings, so the crystal may be unstable against one.", "The values with spin–orbit coupling rest on a further run, with no atom moved. All the others leave it out.", "The hull is built from a list of measured and predicted phases of these elements, in the same method. Most of those were relaxed by a learned potential and then loosely by DFT, which in a few left the potential's cell as it was.", "The formation energy is relative to grey Sn, diamond Si and F₂ molecules.", "The gap of a halide in r²SCAN is typically 25 to 35% too narrow, by our tests."], "structure": {"cell": {"a": 8.188}, "sites": [["Sn", "4a", 0, 0, 0], ["Si", "4b", 0.5, 0.5, 0.5], ["F", "24e", 0.293, 0, 0]], "relaxed_in": "r²SCAN", "before_relaxation": {"source": "a calculated one from the Alexandria database", "space_group": "Fm-3m", "cell": {"a": 8.266}, "sites": [["Sn", "4a", 0, 0, 0], ["Si", "4b", 0.5, 0.5, 0.5], ["F", "24e", 0.2922, 0, 0]]}}, "values": {"formation_energy_eV_per_atom": -2.985, "energy_above_hull_meV_per_atom": 58, "cohesive_energy_eV_per_atom": 4.64, "band_gap_eV": 5.32, "gap_is_direct": false, "least_direct_gap_eV": 5.57, "density_g_per_cm3": 3.16, "volume_Å3_per_atom": 17.15, "magnetic_order": "none", "formation_energy_with_spin_orbit_eV_per_atom": -2.98, "band_gap_with_spin_orbit_eV": 5.25, "least_direct_gap_with_spin_orbit_eV": 5.5, "dimensions_of_bonding": 3, "is_polar": false, "nearest_neighbours_Å": {"Si–F": 1.7, "Sn–F": 2.4}, "neighbours": {"Sn": "6 F at 2.40 Å [SnF₆ octahedron]", "Si": "6 F at 1.70 Å [SiF₆ octahedron]", "F": "1 Si at 1.70 Å and 1 Sn at 2.40 Å (Si–F–Sn 180°)"}, "lowest_mixture_of_other_formulas": [{"formula": "SiF4", "space_group": "I-43m", "share_of_atoms": 0.625, "formation_energy_eV_per_atom": -3.381, "structure_is_from": "the Materials Project"}, {"formula": "SnF2", "space_group": "Pbcn", "share_of_atoms": 0.375, "formation_energy_eV_per_atom": -2.406, "structure_is_from": "our own calculations"}], "energy_above_that_mixture_meV_per_atom": 30}, "notes_on_the_results": {"notes": ["Through its 6 F, Sn shares corners with 6 Si. Through its 6 F, Si shares corners with 6 Sn.", "The crystal lies 58 meV per atom above another structure of this formula, one built by analogy with a form of SnGeF₆, in space group C2/c. That structure has a formation energy of −3.044 eV per atom and 12.8 Å³ per atom, and is listed with 16 atoms in its primitive cell. On its own mesh of k-points, that structure's gap is 5.5 eV in r²SCAN.", "The SnF₂ in the mixture lies 4 meV per atom below a measured form, which is in space group C2/c (COD 1523455).", "No moments survive from a start with parallel spins.", "The band gap is indirect, from W to L. The least direct gap lies at L."]}, "run_times": {"relaxation_and_ground_state": ["The learned potential PET-MAD, first guess at the structure, which DFT may not use (8 atoms): 15 s on 4 vCPUs (AMD EPYC).", "r²SCAN single point, 3 runs (8 atoms): from 5 s (4×4×4 k-mesh) to 6 s (7×7×7 k-mesh) on 4 vCPUs (AMD EPYC), summing to 17 s.", "r²SCAN relaxation (8 atoms, 4×4×4 k-mesh, 6 steps): 8 s on 4 vCPUs (AMD EPYC).", "r²SCAN single point with band energies, 2 runs (8 atoms, 4×4×4 k-mesh): 6 s (bands at 34 k-points) and 7 s (bands at 24 k-points) on 4 vCPUs (AMD EPYC).", "r²SCAN+SOC single point with band energies (8 atoms, 4×4×4 k-mesh, bands at 10 k-points): 8 s on 4 vCPUs (AMD EPYC).", "Together these used 4.1 vCPU-minutes."]}}